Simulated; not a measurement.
{"formula": "CrF2", "space_group": "P2_1/c", "property": "quasiparticle band gap", "method": {"name": "G₀W₀ from r²SCAN, without phonons or spin–orbit coupling, but for the values that name the coupling", "program": "VASP 6.6.1", "known_error": "In our tests on 16 magnetic insulators of 3d metals, G₀W₀ from r²SCAN missed the measured gap, mostly an optical one, by 0.35 eV on average and by 1.1 at worst, and was usually too narrow."}, "notes": ["The d orbitals of Cr are filled as in the ground state, but neither r²SCAN nor G₀W₀ has a U.", "The least direct gap is taken within one spin.", "Excitations within a partly filled d shell can absorb light far below this gap.", "VASP gives the quasiparticle levels, in the ground state's magnetic order, and our own scripts extrapolate them in k-points and basis and interpolate them between k-points.", "Coordinates of k are in the reciprocal axes of the conventional cell.", "The remaining notes are on the crystal's structure and ground state.", "r²SCAN+U can choose the wrong magnetic order, or give one to a crystal that really has none."], "caution": "The crystal's structure or ground state is in some doubt; see the notes after the results.", "structure": {"cell": {"a": 3.57, "b": 4.679, "c": 5.533, "beta": 122.04}, "sites": [["Cr", "2a", 0, 0, 0], ["F", "4e", 0.2473, 0.1969, 0.7949]], "relaxed_in": "r²SCAN+U (U = 1 eV on Cr)", "starting_structure": "a measured one from the Crystallography Open Database"}, "values": {"band_gap_eV": 4.15, "gap_type": "between opposite spins", "valence_top_at": "Γ", "conduction_bottom_at": "Γ", "least_direct_gap_eV": 4.35, "least_direct_gap_at": "Γ", "numerical_error_eV": 0.08, "band_gap_with_spin_orbit_eV": 4.18, "band_gap_in_r²SCAN_eV": 1.4, "distance_between_the_two_spins'_valence_tops_eV": 5.54, "distance_between_the_two_spins'_conduction_bottoms_eV": 0.2, "quasiparticle_weight_at_valence_top": 0.68, "quasiparticle_weight_at_conduction_bottom": 0.8}, "ground_state": {"method": "r²SCAN+U", "program": "our DFT code", "energy_above_hull_meV_per_atom": 14, "band_gap_eV": 1.97, "magnetic_order": "ferromagnetic"}, "notes_on_the_results": {"notes": ["The valence top is in the majority spin, and the conduction bottom in the other.", "In r²SCAN+U the conduction-band bottom lies elsewhere, at a point near k = (0.22, 0, −0.07).", "The valence top of the majority spin lies 5.54 eV above the other spin's, and the conduction bottom of the minority spin lies 0.20 eV below the other spin's. The two bottoms lie 0.65 eV apart in r²SCAN+U (with the other spin's lower) and 0.71 eV apart in r²SCAN (with the other spin's lower).", "By their charge within the atoms' spheres, the states at the top are 80% Cr d, and those at the bottom 16% Cr d. Those at the other spin's bottom are 25% Cr d and 11% F s. At the bottom and the other spin's bottom, most of the charge lies between the spheres. At the k-points that were calculated, the lowest empty level with 35% or more of its charge in d orbitals lies 0.23 eV above the bottom. It has 86% in them, with most on Cr. In r²SCAN a d level is the lowest. In these runs r²SCAN's own gap is 1.40 eV, and these two states lie 2.24 eV apart in it. The electrons' permittivity ε∞, in the RPA on r²SCAN's orbitals, is 2.8 on the finest mesh, and 2.6 on the one before. The quasiparticles' weights Z are 0.68 at the top and 0.80 at the bottom.", "Convergence: meshes of 6 and 16 k-points, with the screening and the empty bands cut off at 100 eV, put the two edge states 3.93 eV apart. Extrapolating the mesh changes that by −0.01 eV, and extrapolating the basis by +0.23 eV. These steps are numerical, and only their sum is G₀W₀'s gap. The basis's effect was found on a coarse mesh, with cutoffs of up to 400 eV, and carried to these states by a fit on their orbitals. The gap's numerical error is about ±0.08 eV, mostly from the basis. The error of the conduction bottoms' distance is about ±0.08 eV.", "With spin–orbit coupling and the spins along c, the gap is 4.18 eV, the two spins' conduction bottoms lie 0.17 eV apart and the lowest empty d level lies 0.20 eV above the bottom. The shifts are those of like states in self-consistent r²SCAN+U, at the edges' k-points and others near them in energy. That run has a U of 4 eV, starts from the collinear filling of the d orbitals, and tries no other.", "The remaining notes are on the crystal's structure and ground state.", "The lowest calculated mixture of competing phases rests on the fitted energy of Cr, with which that metal's compounds are usually off by 0.1 eV for each of its atoms, and seldom by over 0.3. Alloys and other metal-rich compounds of Cr are left out in r²SCAN+U, and one of them might lower the mixture."]}, "run_times": {"this_property": ["Our DFT code, r²SCAN+U single point with band energies (6 atoms, 512 k-points, bands at 4 k-points, spin-polarised): 19 s on 4 vCPUs (Intel Xeon)."]}}